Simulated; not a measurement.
{"title": "On α-AlF₃(01-12) at its fivefold site, Sn(acac)₂ hands one acac to one Al atom, and leaves with one of the surface's halogen atoms", "sort": "barrier of a ligand exchange", "process": "A model of a step in thermal atomic layer etching. Materials and reagents are varied systematically, so this pair needn't be a known or workable etch.", "equation": "F* + Sn(acac)₂ → acac* + SnF(acac)", "notation": "A star marks what is bound to the surface. Each gas is the one written molecule, though some would condense or form dimers, as those of Al and Ga do strongly. acac is acetylacetonate.", "surface": "α-AlF₃(01-12) at its fivefold site. The reacting atom is one of the top Al atoms, chosen for its low coordination. It starts with 5 F as neighbours, of which no F is terminal. Only paths that hand the ligand to that atom were searched.", "series": [{"series": "On fluorides and fluorinated surfaces, Sn(acac)₂ hands one acac to a metal atom, and leaves with one of the surface's halogen atoms", "what_changes": "the surface", "here": "α-AlF₃(01-12) at its fivefold site"}, {"series": "On surfaces of AlF₃, Sn(acac)₂ hands one acac to a metal atom, and leaves with one of the surface's halogen atoms", "what_changes": "the face or the site", "here": "α-AlF₃(01-12) at its fivefold site"}, {"series": "On the fivefold site of the (01-12) face of a trifluoride of corner-sharing octahedra, Sn(acac)₂ hands one acac to a metal atom, and leaves with one of the surface's halogen atoms", "what_changes": "the compound", "here": "AlF₃"}, {"series": "On α-AlF₃(01-12) at its fivefold site, a reagent hands one acac to one Al atom, and leaves with one of the surface's halogen atoms", "what_changes": "the reagent", "here": "Sn(acac)₂"}], "method": {"slab": "The slab was cut from the crystal, at r²SCAN+rVV10's lattice, as a stoichiometric and nonpolar one whose ending the learned potential PET-MAD chose. Both its sides were relaxed in r²SCAN+rVV10 before its lowest atoms were held. For this record DFT relaxed all but the 56 held atoms of the slab's 192 (Al₄₈F₁₄₄), in a periodic cell of 13.87 by 13.87 Å at 88° (1.92 nm²) that is 30 Å high.", "dft": "Plane-wave PAW DFT, with a cutoff of 570 eV (around which the plane waves fade out), the Γ point alone, Gaussian smearing of 0.02 eV and a dipole correction. Each gas is one molecule in a box, at the same cutoff. Structures were converged on r²SCAN+rVV10's own forces, to 0.03 eV/Å unless a doubt says otherwise, by our optimiser, in which a learned potential only chooses the next point. Each energy is then a single point with a search for lower electronic states, magnetic ones included. The values in HSE06-D3(BJ), rev-vdW-DF2, RPBE and ωB97M-V are such single points on r²SCAN+rVV10's structures, and not those methods' own minima or saddles. RPBE has no dispersion term, so can put a state that dispersion binds, as it does a large adsorbed molecule, far too high.", "search": "Paths were searched with the potential PET-MAD (PET-MAD-S 1.6, learned from r²SCAN without spin), with D3(BJ) added. From 64 choices of reacting atoms it relaxed 224 poses with the bonds half made, tried to climb from 42 of them to saddles, and drove the bonds from 20 other starts, and found 23 paths, repeats included. The choices were of these sorts: Sn goes to a terminal F that isn't bonded to that Al atom; Sn goes to a bridging F of the same Al atom; Sn goes to a bridging F that isn't bonded to that Al atom. One of the lowest paths was then tried in the DFT run that was kept. Each saddle has a negative curvature in DFT, and was followed down on both sides. A lower path, or another reaction altogether, may exist. Any barrier between the gas and the path's start wasn't searched for in DFT. Where a path's products lie above its saddle, it was ranked mostly by their energy in the potential. The potential also searched for deeper bound states, from about 30 starts in which the ligand had already passed.", "zero_point_terms": "They are harmonic, from the vibrations of 19 atoms at and around the reacting bonds, with all the others held. None is given for a value whose free molecule isn't wholly among those atoms.", "warnings": "The optimiser's points go through the program's interface for dynamics, which can warn of a trajectory's energy whenever the search jumps to an unrelated structure. A real change of electronic state at a given structure shows against its single point, and is then listed as a doubt."}, "known_errors": ["This sort missed our check against the temperatures at which chlorosilanes begin to exchange Cl for F on fluoride powders, which tests only an order. Over 14 cases, the path's highest point over the free reagent in r²SCAN+rVV10 put 16 of 22 like pairs (73%) in the measured order, where the mark was 75% and chance gives 50%. No other reagent or sort of surface was tested. Si(CH₃)₄, which doesn't react, lay above SiCl₄ on 5 of the 5 fluorides that have both values, where the mark was 5 of 6. No single step's measured barrier was found.", "A search with twice the effort and another seed led DFT to a highest saddle or a product over 0.1 eV lower in 8 of 28 repeated cases (by up to 1.19 eV), and to another sort of outcome in 3. On bare oxides alone, it found a lower one in 4 of 7. A finer k-mesh changed 14 cases' energies by 0.003 eV on average (0.4% of their mean size), and by at most 0.01.", "Molecules and crystals passed our check of the changes between like cases, against measured or tabulated enthalpies, which include the vibrations that these energies lack. r²SCAN+rVV10's mean errors, with their shares of the enthalpies' mean size, were 0.17 eV (5%) for 19 sublimations of halides, 0.10 eV (9%) for 13 gaseous dimers and adducts, 0.31 eV (33%) for 9 gas reactions that each exchange two to four F for Cl (half of it from InF₃ alone) and 0.33 eV (35%) for 4 reactions that form gaseous acetylacetonates. In the first two groups its values mostly lie above the enthalpies. On r²SCAN+rVV10's structures the four shares were 4, 8, 50 and 52% in HSE06-D3(BJ); 11, 10, 39 and 46% in rev-vdW-DF2; 43, 42, 41 and 53% in RPBE; 4, 5, 35 and 24% in ωB97M-V.", "Energies are electronic ones, extrapolated to no smearing, with no zero-point, thermal or entropy terms and no spin–orbit coupling. They hold for this slab and coverage, and the slab's size wasn't varied for this case."], "doubts": ["Some of these results are doubtful; see the notes after them."], "reacting_bonds": {"site_and_mechanism": "Sn goes to a terminal F that isn't bonded to that Al atom", "bonds_to_form": ["O214–Al16", "Sn193–F183"], "bonds_to_break": ["Sn193–O208", "Sn193–O214"], "bonds_free_to_break_or_stay": ["F183–Al45"]}, "outcome": "One saddle was found on the path. This path's largest rise is from the path's end to the products apart. Off this path, a larger rise is the leaving molecule's desorption (with any later settling of the surface), after the exchange, from the most strongly bound state that a separate search found.", "values": [{"quantity": "barrier, for a later part of the step", "definition": "The energy of the saddle less that of the path's start.", "eV": {"r²SCAN+rVV10": 0.29, "HSE06-D3(BJ)": 0.36, "rev-vdW-DF2": 0.31, "RPBE": 0.61, "ωB97M-V": 0.3}, "agreement": "The slab's 4 methods with dispersion span 0.07 eV, or 24% of r²SCAN+rVV10's value.", "zero_point_term_to_add_eV": {"r²SCAN+rVV10": 0.0}}, {"quantity": "saddle's energy from the gas, for a later part of the step", "definition": "The energy of the saddle less that of the reactants apart. It's negative where the saddle lies below the gas's level.", "eV": {"r²SCAN+rVV10": -1.93, "HSE06-D3(BJ)": -1.78, "rev-vdW-DF2": -1.56, "RPBE": 0.23, "ωB97M-V": -1.9}, "agreement": "The slab's 4 methods with dispersion agree on the sign, and span 0.37 eV, or 19% of r²SCAN+rVV10's value. RPBE, without dispersion, has the opposite sign to r²SCAN+rVV10."}, {"quantity": "reverse barrier, for a part of the step", "definition": "The energy of the saddle less that of the path's end.", "eV": {"r²SCAN+rVV10": 0.69, "HSE06-D3(BJ)": 0.69, "rev-vdW-DF2": 0.68, "RPBE": 0.57, "ωB97M-V": 0.7}, "agreement": "The slab's 4 methods with dispersion span 0.02 eV, or 3% of r²SCAN+rVV10's value.", "zero_point_term_to_add_eV": {"r²SCAN+rVV10": -0.02}}, {"quantity": "largest rise", "definition": "Each method's own largest rise from one state to a later one, between the reactants and the products, among the path's states that it calculated. In r²SCAN+rVV10 it's from the path's end to the products apart.", "eV": {"r²SCAN+rVV10": 1.13, "HSE06-D3(BJ)": 1.0, "rev-vdW-DF2": 0.9, "RPBE": 0.61, "ωB97M-V": 1.1}, "agreement": "The slab's 4 methods with dispersion span 0.23 eV, or 20% of r²SCAN+rVV10's value."}, {"quantity": "reaction energy", "definition": "The energy of the products apart less that of the reactants apart. It's negative where the step releases energy. The surface after was relaxed from this path's end, and may not be in its lowest form.", "eV": {"r²SCAN+rVV10": -1.49, "HSE06-D3(BJ)": -1.47, "rev-vdW-DF2": -1.34, "RPBE": -0.87, "ωB97M-V": -1.5}, "agreement": "The slab's 4 methods with dispersion agree on the sign, and span 0.16 eV, or 11% of r²SCAN+rVV10's value. RPBE, without dispersion, has the same sign as r²SCAN+rVV10."}, {"quantity": "reaction energy before anything leaves", "definition": "The energy of the path's end less that of the reactants apart.", "eV": {"r²SCAN+rVV10": -2.62, "HSE06-D3(BJ)": -2.47, "rev-vdW-DF2": -2.24, "RPBE": -0.34, "ωB97M-V": -2.6}, "agreement": "The slab's 4 methods with dispersion agree on the sign, and span 0.38 eV, or 15% of r²SCAN+rVV10's value. RPBE, without dispersion, has the same sign as r²SCAN+rVV10."}, {"quantity": "desorption energy of what leaves", "definition": "The energy of the products apart less that of the path's end. It includes the surface's relaxation afterwards, and no barrier to it was searched for.", "eV": {"r²SCAN+rVV10": 1.13, "HSE06-D3(BJ)": 1.0, "rev-vdW-DF2": 0.9, "RPBE": -0.53, "ωB97M-V": 1.1}, "agreement": "The slab's 4 methods with dispersion agree on the sign, and span 0.23 eV, or 20% of r²SCAN+rVV10's value. RPBE, without dispersion, has the opposite sign to r²SCAN+rVV10."}, {"quantity": "energy of the deepest bound state that a separate search found", "definition": "From the reactants apart. The potential proposed it, and DFT relaxed it. The way into it wasn't calculated. In it the exchange is done, and the molecule that is to leave is still adsorbed. It has the bonds Al16–O214 1.78, Al45–O208 1.77, Al47–F183 1.78, F183–Sn193 2.16, F184–Sn193 2.44, Sn193–O194 2.16 and Sn193–O200 2.10 Å.", "eV": {"r²SCAN+rVV10": -4.31, "HSE06-D3(BJ)": -4.11, "rev-vdW-DF2": -3.75, "RPBE": -1.8, "ωB97M-V": -4.29}, "agreement": "The slab's 4 methods with dispersion agree on the sign, and span 0.56 eV, or 13% of r²SCAN+rVV10's value. RPBE, without dispersion, has the same sign as r²SCAN+rVV10."}, {"quantity": "rise from that state", "definition": "The energy of the leaving gas and the surface after the step, less that state's. It is the leaving molecule's desorption (with any later settling of the surface), after the exchange, from the most strongly bound state that a separate search found. It matters only if the molecule reaches that state. The other values count from the path's own states.", "eV": {"r²SCAN+rVV10": 2.82, "HSE06-D3(BJ)": 2.64, "rev-vdW-DF2": 2.42, "RPBE": 0.93, "ωB97M-V": 2.79}, "agreement": "The slab's 4 methods with dispersion span 0.40 eV, or 14% of r²SCAN+rVV10's value."}], "notes": ["The potential also found a route to the products apart with no saddle, whose top it puts at -1.5 eV, so the gas may be able to leave without crossing this one.", "The bond Sn193–F183 is already made at the path's start, so the reagent is chemically bound there, and any barrier to that bond's forming is unknown.", "The first search's path had its top at -1.93 eV from the reactants apart in r²SCAN+rVV10, and a saddle at which none of the step's bonds was clearly changing. So the search was repeated from another seed. That gave a path whose saddles and end reach -1.93 eV, and whose reaction energy is -1.49 eV. It may have had no saddle, or a higher start. It was less sound or not clearly better, so this record gives the first. The first's reaction energy is -1.49 eV.", "No rate is given, since the barrier or the vibrations that were calculated don't support one."], "states": {"about": "All of these are r²SCAN+rVV10's, unless a key names another method. An atom's number is its place in the cell, and a bonded neighbour is any atom within about 1.3 times the sum of the covalent radii, which at a saddle can be a mere contact. Energies count from the surface before the step, with any arriving gas far away. An imaginary wavenumber is from DFT's curvature along a direction that the optimiser's model gave, so its size is a lower limit. Stiff vibrations are the harmonic ones above 1300 cm⁻¹, of the atoms around the reacting bonds alone. A slab's gap and edges are those of the whole thin slab at its k-points, surface states and underside included, so they aren't the material's own. Where a molecule has no bound empty level, its LUMO is a state of its box. The dipole is the whole cell's, and is positive where its positive end is on top.", "in_order": [{"state": "the surface before the step", "is": "a minimum", "lengths_Å": {"F183–Al45": 1.66}, "bonded_neighbours_Å": {"Al16": "F102 1.73, F103 1.75, F101 1.76, F100 1.76, F104 1.76", "Al45": "F183 1.66, F174 1.84, F170 1.84, F100 1.85, F175 1.86, F169 1.90", "F183": "Al45 1.66"}, "bader_charges_e": {"Al16": 2.66, "Al45": 2.66, "F183": -0.87}, "gap_eV": {"r²SCAN+rVV10": 6.76, "HSE06-D3(BJ)": 8.2}, "band_edges_from_the_vacuum_eV": {"r²SCAN+rVV10": {"highest_filled": -10.18, "lowest_empty": -3.42}, "HSE06-D3(BJ)": {"highest_filled": -11.37, "lowest_empty": -3.17}}, "dipole_e_Å": 0.0}, {"state": "the arriving gas", "is": "a molecule of SnC₁₀H₁₄O₄", "lengths_Å": {"Sn193–O208": 2.26, "Sn193–O214": 2.15}, "stiff_vibrations_per_cm": [1401, 1563], "bonded_neighbours_Å": {"Sn193": "O200 2.15, O214 2.15, O194 2.26, O208 2.26", "O208": "C209 1.26, Sn193 2.26", "O214": "C212 1.28, Sn193 2.15"}, "bader_charges_e": {"Sn193": 1.45, "O208": -1.24, "O214": -1.25}, "homo_lumo_gap_eV": {"r²SCAN+rVV10": 3.75, "HSE06-D3(BJ)": 4.62}}, {"state": "the path's start", "is": "a minimum", "energy_eV": -2.22, "lengths_Å": {"O214–Al16": 1.8, "Sn193–F183": 2.32, "Sn193–O208": 2.15, "Sn193–O214": 3.93, "F183–Al45": 1.7}, "stiff_vibrations_per_cm": [1387, 1515], "bonded_neighbours_Å": {"Al16": "O214 1.80, F101 1.80, F103 1.81, F100 1.82, F104 1.82, F102 1.90", "Al45": "F183 1.70, F100 1.78, F174 1.84, F170 1.84, F175 1.86, F169 1.86", "F183": "Al45 1.70, Sn193 2.32", "Sn193": "O208 2.15, O194 2.15, O200 2.17, F183 2.32", "O208": "C209 1.28, Sn193 2.15", "O214": "C212 1.30, Al16 1.80"}, "bader_charges_e": {"Al16": 2.66, "Al45": 2.66, "F183": -0.87, "Sn193": 1.5, "O208": -1.26, "O214": -1.37, "sum over the atoms from the gas": 0.06}, "gap_eV": {"r²SCAN+rVV10": 3.36, "HSE06-D3(BJ)": 4.14}, "dipole_e_Å": 1.53}, {"state": "the saddle", "is": "a saddle", "energy_eV": -1.93, "lengths_Å": {"O214–Al16": 1.79, "Sn193–F183": 2.22, "Sn193–O208": 2.35, "Sn193–O214": 4.33, "F183–Al45": 1.71}, "angles_deg": {"Sn193–O214–Al16": 131, "O208–Sn193–F183": 67, "O214–Sn193–F183": 30, "Al45–F183–Sn193": 134}, "imaginary_wavenumber_per_cm": 41, "stiff_vibrations_per_cm": [1390, 1516], "bonded_neighbours_Å": {"Al16": "O214 1.79, F101 1.81, F103 1.81, F104 1.82, F100 1.83, F102 1.87", "Al45": "F183 1.71, F100 1.78, F170 1.82, F175 1.83, F169 1.84, F174 1.86", "F183": "Al45 1.71, Sn193 2.22", "Sn193": "O200 2.11, O194 2.18, O208 2.35, F183 2.22", "O208": "C209 1.28, Sn193 2.35", "O214": "C212 1.29, Al16 1.79"}, "bader_charges_e": {"Al16": 2.66, "Al45": 2.66, "F183": -0.85, "Sn193": 1.51, "O208": -1.28, "O214": -1.38}, "gap_eV": {"r²SCAN+rVV10": 3.41, "HSE06-D3(BJ)": 4.2}, "dipole_e_Å": 1.63}, {"state": "the path's end", "is": "a minimum", "energy_eV": -2.62, "lengths_Å": {"O214–Al16": 1.84, "Sn193–F183": 2.19, "Sn193–O208": 4.11, "Sn193–O214": 4.52, "F183–Al45": 1.77}, "stiff_vibrations_per_cm": [1432, 1553], "bonded_neighbours_Å": {"Al16": "F101 1.79, F104 1.82, F103 1.82, F100 1.83, F102 1.85, O214 1.84", "Al45": "F175 1.77, F183 1.77, F100 1.78, F170 1.83, F169 1.84, F174 1.87", "F183": "Al45 1.77, Sn193 2.19", "Sn193": "O200 2.10, O194 2.12, F183 2.19", "O208": "C209 1.28, Al44 1.82", "O214": "C212 1.28, Al16 1.84"}, "bader_charges_e": {"Al16": 2.66, "Al45": 2.66, "F183": -0.84, "Sn193": 1.52, "O208": -1.37, "O214": -1.36}, "gap_eV": {"r²SCAN+rVV10": 3.37, "HSE06-D3(BJ)": 4.19}, "dipole_e_Å": 2.23, "other_bonds_since_the_reactants": "Al44–O208 formed"}, {"state": "the surface after the step", "is": "a minimum", "lengths_Å": {"O214–Al16": 1.78}, "stiff_vibrations_per_cm": [1444, 1608], "bonded_neighbours_Å": {"Al16": "O214 1.78, F103 1.80, F101 1.80, F104 1.81, F102 1.84, F100 1.84", "Al45": "O208 1.76, F100 1.79, F170 1.84, F175 1.85, F174 1.86, F169 1.89", "O208": "C209 1.29, Al45 1.76", "O214": "C212 1.27, Al16 1.78"}, "bader_charges_e": {"Al16": 2.66, "Al45": 2.66, "O208": -1.4, "O214": -1.38}, "gap_eV": {"r²SCAN+rVV10": 3.83, "HSE06-D3(BJ)": 4.67}, "band_edges_from_the_vacuum_eV": {"r²SCAN+rVV10": {"highest_filled": -7.01, "lowest_empty": -3.18}, "HSE06-D3(BJ)": {"highest_filled": -7.5, "lowest_empty": -2.84}}, "dipole_e_Å": 1.21, "other_bonds_since_the_reactants": "Al45–O208 formed"}, {"state": "the leaving gas", "is": "a molecule of SnC₅H₇O₂F", "lengths_Å": {"Sn193–F183": 1.96}, "bonded_neighbours_Å": {"F183": "Sn193 1.96", "Sn193": "F183 1.96, O194 2.13, O200 2.13"}, "bader_charges_e": {"F183": -0.76, "Sn193": 1.44}, "homo_lumo_gap_eV": {"r²SCAN+rVV10": 3.84, "HSE06-D3(BJ)": 4.66}}]}, "structures": {"about": "Positions in Å of the reacting groups and the atoms that hold them, with the vacuum along +z. The minima and saddles are r²SCAN+rVV10's. The slab is periodic in its plane, so two bonded atoms may be printed a cell apart.", "the path's start": "Al16 10.97 3.83 14.89; Al44 14.52 7.34 14.51; Al45 14.45 3.85 14.84; F100 12.72 4.10 14.49; F101 10.72 5.61 15.05; F102 10.63 4.09 13.04; F103 9.20 3.55 15.06; F104 11.20 2.07 14.48; F169 14.70 3.45 13.04; F170 14.14 2.06 15.14; F174 16.25 3.52 15.03; F175 14.82 5.61 14.37; F183 14.41 4.33 16.47; Sn193 14.44 4.55 18.78; O194 14.05 2.48 18.32; C195 13.29 1.62 18.88; C196 13.37 0.23 18.34; C197 12.41 1.90 19.93; C198 12.31 3.11 20.60; C199 11.31 3.27 21.71; O200 13.04 4.14 20.38; H201 13.28 -0.52 19.12; H202 14.31 0.09 17.81; H203 12.53 0.08 17.65; H204 11.77 1.09 20.27; H205 11.83 3.52 22.63; H206 10.71 2.38 21.86; H207 10.66 4.12 21.48; O208 12.82 5.74 18.00; C209 11.68 5.96 18.54; C210 11.54 7.21 19.34; C211 10.62 5.05 18.48; C212 10.50 3.91 17.70; C213 9.42 2.94 18.06; O214 11.24 3.66 16.67; H215 12.11 7.09 20.27; H216 10.51 7.45 19.57; H217 11.99 8.03 18.78; H218 9.80 5.23 19.17; H219 9.23 2.95 19.13; H220 9.69 1.94 17.73; H221 8.48 3.24 17.57", "the saddle": "Al16 11.03 3.91 14.81; Al44 14.47 7.31 14.65; Al45 14.43 3.80 14.80; F100 12.77 4.15 14.28; F101 10.64 5.67 14.94; F102 10.61 4.11 13.00; F103 9.28 3.56 15.10; F104 11.26 2.13 14.47; F169 14.78 3.45 13.02; F170 14.10 2.03 15.04; F174 16.25 3.52 15.05; F175 14.81 5.58 14.56; F183 14.30 3.95 16.50; Sn193 15.56 4.90 18.05; O194 15.65 2.74 18.32; C195 14.66 2.02 18.68; C196 14.63 0.61 18.18; C197 13.64 2.46 19.54; C198 13.55 3.74 20.07; C199 12.59 4.03 21.18; O200 14.27 4.75 19.71; H201 14.61 -0.11 19.00; H202 15.50 0.42 17.56; H203 13.69 0.44 17.63; H204 12.91 1.73 19.86; H205 13.16 4.18 22.10; H206 11.89 3.21 21.34; H207 12.05 4.95 20.98; O208 13.89 6.34 17.23; C209 12.82 6.58 17.89; C210 12.75 7.93 18.54; C211 11.76 5.69 18.16; C212 11.25 4.51 17.60; C213 10.10 3.84 18.28; O214 11.63 3.97 16.50; H215 13.39 7.92 19.43; H216 11.74 8.22 18.82; H217 13.17 8.68 17.86; H218 11.12 6.05 18.96; H219 9.97 4.16 19.31; H220 10.24 2.76 18.22; H221 9.17 4.06 17.74", "the path's end": "Al16 11.07 3.96 14.78; Al44 14.49 7.19 14.80; Al45 14.48 3.80 14.72; F100 12.81 4.13 14.20; F101 10.57 5.67 14.90; F102 10.62 4.10 12.99; F103 9.33 3.57 15.15; F104 11.28 2.17 14.54; F169 14.80 3.34 12.97; F170 14.11 2.04 15.02; F174 16.30 3.44 14.96; F175 14.89 5.47 14.31; F183 14.51 3.91 16.49; Sn193 16.00 2.99 17.82; O194 14.72 1.31 17.77; C195 13.67 1.08 18.50; C196 13.00 -0.23 18.30; C197 13.14 1.97 19.44; C198 13.71 3.16 19.87; C199 13.06 3.95 20.97; O200 14.81 3.66 19.43; H201 12.74 -0.67 19.26; H202 13.61 -0.92 17.72; H203 12.05 -0.05 17.77; H204 12.23 1.65 19.93; H205 13.69 3.88 21.86; H206 12.06 3.59 21.20; H207 13.03 5.00 20.68; O208 14.42 6.56 16.51; C209 13.72 6.68 17.57; C210 14.17 7.79 18.47; C211 12.59 5.94 17.98; C212 11.73 4.94 17.46; C213 10.46 4.67 18.22; O214 11.89 4.23 16.41; H215 15.25 7.71 18.61; H216 13.67 7.80 19.44; H217 14.00 8.74 17.96; H218 12.20 6.33 18.90; H219 10.41 5.18 19.18; H220 10.35 3.59 18.34; H221 9.61 5.00 17.61", "the deeper bound state": "Al16 11.00 3.84 14.74; Al45 14.41 3.86 14.83; Al47 14.33 0.36 14.71; F100 12.74 4.18 14.26; F101 10.74 5.60 15.03; F102 10.57 4.13 12.98; F103 9.25 3.53 15.05; F104 11.21 2.08 14.35; F169 14.77 3.52 13.04; F170 14.09 2.11 15.05; F174 16.24 3.54 15.09; F175 14.84 5.63 14.50; F183 14.76 0.03 16.40; F184 13.77 -2.60 16.42; Sn193 14.33 -1.06 18.22; O194 15.87 0.22 19.04; C195 17.14 0.05 19.08; C196 17.94 1.21 19.57; C197 17.80 -1.12 18.70; C198 17.19 -2.24 18.16; C199 18.03 -3.42 17.76; O200 15.93 -2.38 17.95; H201 18.90 0.90 19.98; H202 17.38 1.78 20.31; H203 18.14 1.86 18.71; H204 18.88 -1.14 18.79; H205 18.28 -4.01 18.65; H206 18.98 -3.11 17.33; H207 17.46 -4.10 17.13; O208 14.16 4.25 16.54; C209 14.09 3.69 17.70; C210 15.39 3.49 18.40; C211 12.89 3.31 18.29; C212 11.63 3.37 17.66; C213 10.38 3.10 18.43; O214 11.53 3.62 16.43; H215 15.96 2.74 17.85; H216 15.26 3.14 19.42; H217 15.96 4.42 18.38; H218 12.92 2.98 19.32; H219 10.54 3.12 19.50; H220 10.01 2.12 18.12; H221 9.62 3.84 18.14"}, "notes_on_the_results": {"doubts": ["Off the path, the search met a minimum at -2.26 eV in r²SCAN+rVV10, in which bonds have already changed (Sn193–O214 parted). So there may be an easier way, and no value counts from it.", "At the path's start Sn193–O214 parted already. No saddle was located for that, and one may lie higher.", "At the saddle none of the step's own bonds is clearly forming or breaking: each is either well beyond a bond's length or little changed by the unstable mode, in which O208 moves most. So it's either a very loose saddle or that of another motion on the way, such as a group's turning. Values that rest on it are this path's, and a better path may lie lower."]}, "run_times": ["search for a molecule's low forms with the learned potential OrbMol-v2, 2 runs (16 to 29 atoms): 108 to 932 s each on 8 vCPUs (AMD EPYC).", "search for the step's paths with the learned potential PET-MAD and D3(BJ), 2 runs (221 atoms): 11,556 to 17,171 s each on 16 vCPUs (AMD EPYC).", "r²SCAN+rVV10 relaxation, with the learned potential PET-MAD choosing the steps, 15 runs (192 to 221 atoms): 77 to 1,124 s each on 16 vCPUs (AMD EPYC, Intel Xeon).", "r²SCAN+rVV10 single point, with a search for lower electronic states, 21 runs (192 to 221 atoms): 87 to 394 s each on 16 vCPUs (AMD EPYC, Intel Xeon).", "r²SCAN+rVV10 relaxation of a molecule in the DFT code, with the learned potential PET-MAD choosing the steps, 2 runs (29 atoms): 73 to 370 s each on 16 vCPUs (AMD EPYC).", "r²SCAN+rVV10 single point of a molecule in the DFT code, with a search for lower electronic states, 2 runs (29 atoms): 47 s each on 16 vCPUs (AMD EPYC).", "r²SCAN+rVV10 search for saddles and their ends in the DFT code, with the learned potential PET-MAD choosing the steps, 6 runs (221 atoms): 1,260 to 2,583 s each on 16 vCPUs (AMD EPYC, Intel Xeon).", "r²SCAN+rVV10 relaxation of a molecule in the DFT code, with the learned potential PET-MAD choosing the steps, 3 runs (16 atoms): 44 to 73 s each on 8 vCPUs (AMD EPYC).", "r²SCAN+rVV10 single point of a molecule in the DFT code, with a search for lower electronic states, 4 runs (16 atoms): 47 to 54 s each on 8 vCPUs (AMD EPYC).", "rev-vdW-DF2 single point of a molecule in the DFT code, with a search for lower electronic states, 2 runs (29 atoms): 32 to 41 s each on 16 vCPUs (AMD EPYC).", "RPBE single point of a molecule in the DFT code, with a search for lower electronic states, 2 runs (29 atoms): 17 to 22 s each on 16 vCPUs (AMD EPYC, Intel Xeon).", "HSE06-D3(BJ) single point of a molecule in the DFT code, with a search for lower electronic states, 4 runs (16 to 29 atoms): 10 to 19 s each on one H200.", "ωB97M-V single point of a molecule in the DFT code, with a search for lower electronic states, 2 runs (16 to 29 atoms): 19 to 26 s each on one H100.", "rev-vdW-DF2 single point of a molecule in the DFT code, with a search for lower electronic states, 2 runs (16 atoms): 34 to 44 s each on 8 vCPUs (AMD EPYC).", "RPBE single point of a molecule in the DFT code, with a search for lower electronic states, 2 runs (16 atoms): 20 to 27 s each on 8 vCPUs (AMD EPYC).", "rev-vdW-DF2 single point, with a search for lower electronic states, 4 runs (192 to 221 atoms): 57 to 194 s each on 16 vCPUs (AMD EPYC, Intel Xeon).", "RPBE single point, with a search for lower electronic states, 4 runs (192 to 221 atoms): 40 to 226 s each on 16 vCPUs (AMD EPYC, Intel Xeon).", "HSE06-D3(BJ) single point, with a search for lower electronic states, 2 runs (192 to 205 atoms): 16 to 21 s each on one H200.", "ωB97M-V single point, with a search for lower electronic states, 2 runs (192 to 205 atoms): 45 to 52 s each on one H200.", "rev-vdW-DF2 single points on 4 structures in the DFT code, with a search for lower electronic states, 2 runs (221 atoms): 608 to 870 s each on 16 vCPUs (AMD EPYC, Intel Xeon).", "RPBE single points on 4 structures in the DFT code, with a search for lower electronic states, 2 runs (221 atoms): 402 to 526 s each on 16 vCPUs (AMD EPYC).", "HSE06-D3(BJ) single points on 4 structures in the DFT code, with a search for lower electronic states (221 atoms): 101 s on one H200.", "ωB97M-V single points on 4 structures in the DFT code, with a search for lower electronic states (221 atoms): 217 s on one H200.", "r²SCAN+rVV10 force constants by finite differences in the DFT code, 11 runs (29 to 221 atoms): 400 to 4,218 s each on 16 vCPUs (AMD EPYC, Intel Xeon).", "r²SCAN+rVV10 force constants by finite differences in the DFT code (16 atoms): 155 s on 8 vCPUs (AMD EPYC).", "HSE06-D3(BJ) single point, with a search for lower electronic states (221 atoms): 1,248 s on 16 vCPUs (Intel Xeon).", "a run of the DFT code that needed more memory (221 atoms): 2,086 s on 16 vCPUs (Intel Xeon).", "ωB97M-V single point, with a search for lower electronic states, 2 runs (221 atoms): 58 to 69 s each on one H100.", "HSE06-D3(BJ) single points on 4 structures in the DFT code, with a search for lower electronic states (221 atoms): 95 s on one H100.", "ωB97M-V single points on 4 structures in the DFT code, with a search for lower electronic states (221 atoms): 250 s on one H100.", "search for bound states with the learned potential PET-MAD and D3(BJ) (221 atoms): 664 s on 16 vCPUs (Intel Xeon).", "HSE06-D3(BJ) single point, with a search for lower electronic states (221 atoms): 30 s on one H100.", "search for low forms with the learned potential PET-MAD and D3(BJ) (205 atoms): 2,586 s on 16 vCPUs (AMD EPYC).", "r²SCAN+rVV10 relaxation of a molecule in the DFT code, with the learned potential OrbMol-v2 choosing the steps, 2 runs (16 to 29 atoms): 28 to 823 s each on 16 vCPUs (AMD EPYC).", "ωB97M-V single point of a molecule in the DFT code, with a search for lower electronic states, 2 runs (16 to 29 atoms): 23 to 29 s each on one H200."]}